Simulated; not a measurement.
{"formula": "LiSr4Si4N8F", "space_group": "P4nc", "property": "electric field gradients and quadrupole couplings", "method": {"name": "r²SCAN", "program": "dft", "known_error": "In our tests on 74 crystals, 83 quadrupole couplings of various elements lay typically 10% from the measured ones, and within 25% four times in five, though small ones can be far off."}, "notes": ["The gradients are for atoms at rest. Vzz is the tensor's principal value of largest size. A coupling is the size of eQVzz/h, for the isotope's tabulated quadrupole moment Q (Stone, IAEA, INDC(NDS)-0833, 2021). A site's number counts its element's sites in the structure's order.", "The remaining notes are on the crystal's structure and ground state.", "The gap in r²SCAN is typically 20 to 30% too narrow, by our tests."], "caution": "Some of these results are doubtful; see the notes after them.", "values": {"sites": {"Li": {"Vzz_1e21_V_per_m2": 0.156, "asymmetry": 0.0, "isotope": "7Li", "quadrupole_coupling_size_MHz": 0.151, "highest_NQR_line_MHz": 0.076}, "Sr": {"Vzz_1e21_V_per_m2": 8.75, "asymmetry": 0.5, "isotope": "87Sr", "quadrupole_coupling_size_MHz": 64.5, "highest_NQR_line_MHz": 10.5}, "Si": {"Vzz_1e21_V_per_m2": 1.23, "asymmetry": 0.91}, "N1": {"Vzz_1e21_V_per_m2": 2.47, "asymmetry": 0.14, "Vzz_axis": "at right angles to c (towards a neighbouring Si)", "isotope": "14N", "quadrupole_coupling_size_MHz": 1.22, "highest_NQR_line_MHz": 0.96}, "N2": {"Vzz_1e21_V_per_m2": 2.11, "asymmetry": 0.61, "Vzz_axis": "at 12° to its shortest bond (to Si)", "isotope": "14N", "quadrupole_coupling_size_MHz": 1.04, "highest_NQR_line_MHz": 0.941}, "F": {"Vzz_1e21_V_per_m2": -1.56, "asymmetry": 0.0}}}, "structure": {"cell": {"a": 9.319, "c": 5.5}, "sites": [["Li", "2a", 0, 0, -0.0009], ["Sr", "8c", 0.0561, 0.2667, 0.4102], ["Si", "8c", 0.1196, 0.7702, 0.9077], ["N", "8c", 0.0644, 0.2085, 0.9142], ["N", "8c", 0.1729, 0.675, 0.6568], ["F", "2a", 0, 0, 0.371]], "relaxed_in": "r²SCAN", "starting_structure": "a calculated one from the Materials Cloud three-dimensional crystals database, as copied in the data set Massive Atomic Diversity"}, "ground_state": {"method": "r²SCAN", "program": "dft", "energy_above_hull_meV_per_atom": 0, "magnetic_order": "none"}, "notes_on_the_results": {"notes": ["By Löwdin's projections, N1's p orbital along the axis of Vzz holds 1.42 electrons, and the two across it 1.59 each on average; N2's p orbital along the axis of Vzz holds 1.43 electrons, and the two across it 1.56 each on average. These counts move charge from anions to cations, so they compare only between sites with like neighbours, and to about 0.03 electron. In our tests an imbalance of under 0.2 electron followed the gradient poorly.", "Where the asymmetry is near 1, Vzz's sign and axis say little."]}, "run_times": {"this_property": ["r²SCAN single point with electric field gradients (36 atoms, 80 k-points): 15 s on 16 vCPUs (AMD EPYC).", "r²SCAN single point (36 atoms, 80 k-points): 21 s on 16 vCPUs (AMD EPYC).", "Together these used 9.6 vCPU-minutes."]}}